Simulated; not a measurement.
{"formula": "Zr5Si3", "space_group": "P6_3/mcm", "property": "the elastic constants, and the bulk, shear and Young's moduli, in a hybrid", "method": {"name": "small strains in a hybrid, starting from the crystal as relaxed in r²SCAN0", "program": "dft", "run_in": "r²SCAN0", "as_run": ["The DFT code strained the relaxed crystal in r²SCAN0. Its stresses are corrected for a coarse k-mesh by runs of r²SCAN. r²SCAN has next to no gap there, so that correction is rough. With unscreened exchange a metal's shear constants may be further off."], "in_general": "The crystal is strained slightly along each independent direction, in the hybrid that relaxed it and its own magnetic order. Each cell's atoms are relaxed on a coarse k-mesh, and r²SCAN's change of stress on a fine one corrects for that, except in a magnetic or correlated insulator, or where a strain nearly closes r²SCAN's gap. The moduli are Hill's means at 0 K. The DFT code relaxes the crystal and each strained cell's atoms, and gives the stresses. Our own scripts combine them and fit the constants."}, "caution": "Some of these results are doubtful; see the notes after them.", "structure": {"cell": {"a": 7.971, "c": 5.549}, "sites": [["Zr", "4d", "1/3", "2/3", 0], ["Zr", "6g", 0.2546, 0, 0.25], ["Si", "6g", 0.6109, 0, 0.25]], "relaxed_in": "r²SCAN0", "starting_structure": "a measured one from the Crystallography Open Database"}, "values": {"bulk_modulus_in_GPa": 142, "shear_modulus_in_GPa": 98, "Young's_modulus_in_GPa": 239}, "notes_on_the_results": {"notes": ["The DFT code strained the relaxed crystal in r²SCAN0. Its stresses are corrected for a coarse k-mesh by runs of r²SCAN. r²SCAN has next to no gap there, so that correction is rough. With unscreened exchange a metal's shear constants may be further off.", "Elastic constants in GPa (atoms relaxed under strains of about 2%, x along a and y in the plane of a and b): C₁₁ = 287, C₁₂ = 99.2, C₁₃ = 59.8, C₃₃ = 273, C₄₄ = 93.8.", "A polycrystal, by Hill's mean: bulk modulus 142 GPa, shear modulus 97.8 GPa, Young's modulus 239 GPa, Poisson's ratio 0.22.", "With 80 k-points on the coarse mesh in place of 36, the bulk and shear moduli are 142 and 101 GPa, and single strains' stiffnesses move by up to 7%.", "Held at the hybrid's lattice and not its own, and with its atoms relaxed, r²SCAN gives a bulk modulus of 139 GPa and a shear modulus of 90.8 GPa."], "on_the_method": {"caveats": ["With 80 k-points on the coarse mesh in place of 36, the bulk and shear moduli are 142 and 101 GPa, and single strains' stiffnesses move by up to 7%."]}}, "run_times": {"this_calculation": ["r²SCAN relaxation in a fixed cell for the elastic constants, 5 runs (16 atoms, 704 k-points): from 24 s to 2.4 min (both of those: 4 steps) on 16 vCPUs, summing to 6.3 min.", "r²SCAN0 relaxation in a fixed cell for the elastic constants, 4 runs (16 atoms, 36 k-points): from 2.9 min (5 steps) to 6.9 min (6 steps) on 16 vCPUs, summing to 22 min.", "r²SCAN single point for the elastic constants, 8 runs (16 atoms): from 9 s (36 k-points) to 17 s (80 k-points) on 4 vCPUs, summing to 95 s.", "r²SCAN single point for the elastic constants, 4 runs (16 atoms, 704 k-points): 6 to 23 s each on 16 vCPUs (AMD EPYC), summing to 55 s.", "r²SCAN0 single point for the elastic constants, 3 runs (16 atoms, 80 k-points): 76 s to 4.6 min each on 16 vCPUs, summing to 7.9 min.", "r²SCAN0 single point for the elastic constants (16 atoms, 80 k-points): 84 s on 32 vCPUs (AMD EPYC).", "Together these used 11 vCPU-hours."]}}